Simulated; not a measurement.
{"property": "adsorption energy", "adsorbate": "SiMe3F", "adsorbate_name": "fluorotrimethylsilane", "adsorbate_formula": "C3H9FSi", "surface": "bare C54-TiSi₂(001)", "series": ["Adsorption of trimethylsilyl compounds, Me3SiX, on bare C54-TiSi₂(001), changing the group X", "Adsorption of SiMe3F on bare silicides and aluminides, changing the compound"], "definition": "The energy of the slab with one adsorbate, less those of the relaxed clean slab and the free adsorbate, so that a negative one means binding. It has no zero-point, thermal or spin–orbit term.", "method": "Plane-wave PAW DFT, with a dipole correction and Gaussian smearing of 0.2 eV, extrapolated to none. r²SCAN+rVV10 relaxed the slabs at a cutoff of 570 eV with a shifted 2×2 mesh, and their energies are single points with a Γ-centred 3×3 mesh. rev-vdW-DF2, vdW-DF2 and optB88-vdW each relaxed the lowest structure and its references again, with no search of its own (so a looser form may be lower in it) and with the slab scaled to its own lattice, at 510 eV (570 for vdW-DF2 and optB88-vdW). The free adsorbate is in a box, at Γ with 0.01 eV of smearing, relaxed from a conformer that the learned potential OrbMol chose. The DFT code's cutoffs are the middle of a smooth edge, and its single points have its search for lower electronic states. The slab's runs have no spin.", "slab": "The slab was cut from the bulk crystal, with 4 atomic layers. The lowest 2 are held at the bulk's places. Its cell has 32 Ti and 64 Si, and one adsorbate on one side, which is 0.64 per nm².", "search": "The learned potential PET-MAD with D3 and another learned potential proposed poses from 240 starts and 48 further moves. DFT took a few steps in 13 trials, and went on to relax 8. The search was for the whole molecule, and didn't look for its reactions, whose products may lie much lower. Starts were put in contact, so a barrier may lie between the gas and a structure here.", "known_errors": "This sort of face wasn't checked against measurements. On others r²SCAN+rVV10 mostly bound small adsorbates too strongly, with mean errors of 23% for atoms, radicals and CO on bare metals, 31% for other molecules there and 41% on bare conducting compounds. Against the RPA on its own structures, on Cu, Ru, Mo and TiN, r²SCAN+rVV10 bound molecules more strongly by 0.42 eV on average (44%, in 38 cases), and atoms and radicals by 0.45 eV (12%, in 17). rev-vdW-DF2 did so by 21% and 13%. In 70 random cases, two searches that were at least as thorough as this one differed by over 0.05 eV in five (by up to 1.2 eV, or about 50%), and in a sixth only one of them found a minimum with the molecule whole. So a lower structure is missed in a few per cent or more. In 25 cases, 1.3 to 2 times the area moved the energy by 0.02 eV on average (1%), and 0.19 at most. On ten metallic faces two more held layers moved CO's and O's energies by 0.06 eV on average (2%), and by 0.13 at most.", "notes": ["This four-layer slab takes a slight (2×1) distortion, which is calculated and not a measured one.", "The energies here count from a higher, metastable form."], "adsorption_energy_eV": {"r²SCAN+rVV10": -0.95, "rev-vdW-DF2": -0.87, "vdW-DF2": null, "optB88-vdW": -0.98}, "why_null": {"vdW-DF2": "The slab doesn't keep its form in that functional, where atoms of the clean one moved by up to 1.4 Å."}, "agreement": "The 3 functionals agree on the sign. They span 0.11 eV, or 12% of r²SCAN+rVV10's value.", "lower_product_from_another_start": {"about": "So in r²SCAN+rVV10 the whole adsorbate is at best metastable. The barrier to this wasn't calculated and may be high, and other products may lie lower.", "binding": "It is split into C3H9Si (bonded to the surface's Si and Ti) and F (bonded to the surface's Ti). Within the adsorbate 1 Si–F bond opened.", "energy_from_the_same_zero_eV": {"r²SCAN+rVV10": -1.33, "rev-vdW-DF2": -1.32, "vdW-DF2": null, "optB88-vdW": -1.39}, "why_null": {"vdW-DF2": "The slab doesn't keep its form in that functional, where atoms of the clean one moved by up to 1.4 Å."}}, "log10_of_the_desorption_rate_per_s": {"about": "Only an estimate, which takes the binding energy for the barrier. Its prefactor of 1e16 per second is assumed, and could be off by two or three powers of ten. Each 0.1 eV of error in the energy is about another, and r²SCAN+rVV10 mostly binds too strongly, so the true rate is probably higher, and may lie outside the range. A reaction may come first.", "150 °C": {"r²SCAN+rVV10": 5, "range_over_the_functionals": [4, 6]}, "300 °C": {"r²SCAN+rVV10": 8, "range_over_the_functionals": [7, 8]}}, "in_r²SCAN+rVV10": {"geometry": {"about": "A bond here is a distance within 0.4 Å of the sum of two covalent radii, or 0.3 Å with H.", "binding": "Its F is bonded to 1 Ti of the surface.", "bonds_to_the_surface": {"adsorbate F (which had bonds to 1 Si) to surface Ti": {"ang": [2.14], "bond_index_ICOBI": [0.21]}}, "height_of_its_lowest_F_over_the_outermost_Si_and_Ti_ang": 2.2, "its_most_changed_bonds_free_and_adsorbed_ang": {"Si–F": [[1.61, 1.662]]}, "largest_move_in_the_slab_but_for_H_ang": {"Ti": 0.11}, "shortest_distance_to_its_periodic_images_ang": 7.85}, "parts_of_the_energy_eV": {"straining_the_slab": 0.05, "straining_the_adsorbate": 0.06, "joining_the_two_in_those_shapes": -1.06}, "rVV10's_term_within_the_whole_eV": -0.31, "bader_charges_e": {"net_on_the_adsorbate's_atoms": -0.04, "at_its_closest_bonds_before_and_after": {"adsorbate F (which had bonds to 1 Si)": [-0.88, -0.9], "surface Ti": [1.23, 1.34]}}, "dipole_of_the_free_adsorbate_debye": 1.78, "work_function_clean_and_covered_eV": [3.84, 3.15], "d_band_centre_of_the_clean_site_from_the_fermi_level_eV": {"Ti": 0.97}, "other_relaxed_structures": [{"binding": "Its H is near enough to the surface's Ti for a long or partial bond.", "closest_bonds": ["adsorbate H (which had bonds to 1 C) to surface Ti, 2.38 Å"], "energy_from_the_same_zero_eV": -0.63}], "structure": {"about": "In Å, from the slab's nearest atom, with z along the outward normal.", "cell_ang": [[12.547, 0.0, 0.0], [-1.763, 12.492, 0.0], [0.0, 0.0, 27.0]], "adsorbate": ["Si 0.43 0.15 3.66", "C 1.83 -1.04 3.78", "H 1.51 -2.06 3.54", "H 2.24 -1.06 4.80", "H 2.64 -0.77 3.10", "C 0.94 1.92 3.80", "H 1.78 2.14 3.13", "H 0.12 2.59 3.54", "H 1.26 2.15 4.82", "C -1.00 -0.28 4.75", "H -1.84 0.39 4.57", "H -0.73 -0.21 5.80", "H -1.34 -1.30 4.56", "F -0.19 -0.03 2.13"], "nearest_atoms_of_the_slab": ["Ti 0.00 0.00 0.00", "Si 2.76 -0.44 -0.04", "Si 1.90 1.94 -0.04", "Si 0.84 -2.47 -0.11", "Si -2.75 0.69 -0.12", "Si -0.87 2.69 -0.02", "Si -1.69 -2.38 -0.11", "Ti 3.53 -3.12 -0.10", "Ti 1.04 4.59 -0.10", "Si 3.73 3.90 -0.09"]}}, "as_the_other_functionals_relaxed_it": {"rev-vdW-DF2": {"lattice_longer_by_percent": 0.6, "bond_from_its_F_to_Ti_ang": 2.15}, "optB88-vdW": {"lattice_longer_by_percent": 1.0, "bond_from_its_F_to_Ti_ang": 2.16}}, "orbital_levels_from_the_vacuum_eV": {"about": "An empty level within 1.2 eV of the vacuum is left out.", "r²SCAN+rVV10": {"free_adsorbate": {"highest_filled": -7.49}}}, "runs_below": "They are those on the slab with its adsorbate, and any that ran out of memory. The references' had like inputs, and are left out with their warnings. The first steps were stopped after six on purpose, which the DFT code can call a failure.", "run_times": ["relaxations with a learned potential, and not DFT (110 atoms): 31 s on one shared H100.", "search for poses with the learned potential PET-MAD-S 1.6.0 and D3 (110 atoms): 1,279 s on 16 vCPUs (AMD EPYC).", "r²SCAN+rVV10 first steps from several poses in the DFT code, 4 runs (110 atoms): 404 to 1,897 s each on 8 vCPUs (AMD EPYC, Intel Xeon).", "r²SCAN+rVV10 relaxation, 8 runs (110 atoms): 91 to 2,346 s each on 8 vCPUs (AMD EPYC, Intel Xeon).", "r²SCAN+rVV10 single point, 6 runs (110 atoms): 229 to 887 s each on 16 vCPUs (AMD EPYC, Intel Xeon).", "rev-vdW-DF2 relaxation, 2 runs (110 atoms): 784 to 799 s each on 8 vCPUs (AMD EPYC, Intel Xeon).", "rev-vdW-DF2 single point, 2 runs (110 atoms): 58 to 138 s each on 16 vCPUs (AMD EPYC, Intel Xeon).", "vdW-DF2 relaxation, 2 runs (110 atoms): 1,656 to 2,602 s each on 8 vCPUs (AMD EPYC, Intel Xeon).", "vdW-DF2 single point, 2 runs (110 atoms): 93 to 154 s each on 16 vCPUs (AMD EPYC, Intel Xeon).", "optB88-vdW relaxation, 2 runs (110 atoms): 1,005 to 3,917 s each on 8 vCPUs (Intel Xeon).", "optB88-vdW single point, 2 runs (110 atoms): 129 to 255 s each on 16 vCPUs (AMD EPYC, Intel Xeon)."]}